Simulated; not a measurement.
{"formula": "Li2HfS3", "space_group": "C2/m", "property": "orbital make-up of the electronic states", "method": {"name": "r²SCAN, with Löwdin's projections of the states", "program": "our DFT code", "known_error": "In our tests on 61 crystals, our DFT code and VASP agreed within 0.05 eV on a centre and 1 point on a share nine times in ten, but another choice of orbitals often changes a share by 10 to 60% of itself, and typically moves a centre by 0.1 eV, or by 0.3 for an early metal's d and 0.7 for a metal's p."}, "notes": ["Our DFT code projects the states on free atoms' orbitals, made orthogonal by Löwdin's method, and our own script averages over energy, so counts and shares are approximate.", "A shell's centre is the mean energy of the middle 80% of its filled states, over all its element's atoms, and its marks are the means around their 10% and 90% points. Its count includes its share of the bonds, so a formally empty shell has one too.", "Energies are from the valence-band top, and states are counted down to −17 eV. A shell may have gaps between its marks, so its centre is a mean and needn't be a level. Weight in a distant band can pull a mark far out, and the centre too.", "The shares of the highest filled and the lowest empty state are means over any states that are degenerate with them. Those within 0.3 eV can differ, since a flatter band nearby can outweigh that state.", "The rest of the states lies in shells that aren't named, such as most elements' outer s, or in no orbital, as between the atoms. Most metals' empty p shells aren't projected on, so their neighbours' counts and shares take in part of that weight.", "These states are calculated without spin–orbit coupling, which would split Hf 5d.", "The remaining notes are on the crystal's structure and ground state.", "The gap in r²SCAN is typically 20 to 30% too narrow, by our tests."], "values": {"filled_shells": {"Hf 5d": {"electrons_per_atom": 2.6, "centre_eV": null, "lower_mark_eV": null, "upper_mark_eV": -1.5}, "S 3p": {"electrons_per_atom": 4.9, "centre_eV": -2.13, "lower_mark_eV": -3.8, "upper_mark_eV": -0.6}}, "shares_within_0.3_eV_of_the_valence_band_top_percent": {"S 3p": 96, "Hf 5d": 2, "the rest": 2}, "shares_within_0.3_eV_of_the_conduction_band_bottom_percent": {"Hf 5d": 71, "S 3p": 17, "the rest": 12}, "shares_of_the_highest_filled_state_percent": {"S 3p": 98, "the rest": 1}, "shares_of_the_lowest_empty_state_percent": {"Hf 5d": 72, "S 3p": 14, "the rest": 14}}, "structure": {"cell": {"a": 6.381, "b": 11.044, "c": 6.425, "beta": 109.45}, "sites": [["Li", "2a", 0, 0, 0], ["Li", "2d", 0, 0.5, 0.5], ["Li", "4g", 0, 0.334, 0], ["Hf", "4h", 0, 0.167, 0.5], ["S", "4i", 0.2329, 0, 0.7422], ["S", "8j", 0.2464, 0.1734, 0.2605]], "relaxed_in": "r²SCAN", "starting_structure": "a calculated one, made by putting other elements into a structure from the Materials Project or the Crystallography Open Database and relaxing it with the learned potential PET-OMat"}, "ground_state": {"method": "r²SCAN", "program": "our DFT code", "energy_above_hull_meV_per_atom": 0, "magnetic_order": "none"}, "notes_on_the_results": {"notes": ["Part of Hf 5d lies far down, among the s bands, which pull its lower mark down to −11.5 eV, and can pull its centre too, which comes out at −3.71 eV, so neither is given as a value."]}, "run_times": {"this_property": ["Our DFT code, r²SCAN single point with density of states (12 atoms, 100 k-points, 1,089-point k-mesh for the density of states): 26 s on 16 vCPUs (Intel Xeon)."]}}